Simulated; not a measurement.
{"formula": "MnInO3", "space_group": "P2_1/m", "property": "Bader charges", "method": {"name": "r²SCAN+U (U = 1.7 eV on Mn), with Bader's analysis of the density", "program": "our DFT code", "known_error": "In our tests on over 100 crystals, our DFT code's and VASP's mean charges of an element differed by 0.01 e in the median, and by about 0.3 e at most, in perchlorates, where our DFT code's match a calculation with all the electrons."}, "notes": ["A Bader charge is not an oxidation state: in a salt it's usually smaller, and in an alloy it also counts how the atoms share the space.", "Our own script averages the atoms' charges, and gives any maximum of the density on a bond between two like atoms of a non-metal or metalloid to those atoms.", "The remaining notes are on the crystal's structure and ground state.", "Another structure of this formula, one from the Materials Project in space group P6_3cm, lies 65 meV per atom below the crystal.", "In our tests on oxides, the gap in r²SCAN with a U missed measured ones by 0.5 eV on average, and was about as often too wide as too narrow.", "r²SCAN+U can choose the wrong magnetic order, or give one to a crystal that really has none."], "values": {"mean_charges_e": {"Mn": 1.79, "In": 1.98, "O": -1.26}, "mean_basin_volumes_Å3": {"Mn": 9.4, "In": 11.8, "O": 12.6}}, "structure": {"cell": {"a": 5.64, "b": 3.634, "c": 5.953, "beta": 104.39}, "sites": [["Mn", "2e", 0.2233, 0.25, 0.4951], ["In", "2e", 0.7538, 0.25, 0.0282], ["O", "2e", 0.1452, 0.25, 0.1627], ["O", "2e", 0.3804, 0.25, 0.8228], ["O", "2e", 0.8222, 0.25, 0.4799]], "relaxed_in": "r²SCAN+U (U = 1.7 eV on Mn)", "starting_structure": "a calculated one from the Alexandria database"}, "ground_state": {"method": "r²SCAN+U", "program": "our DFT code", "energy_above_hull_meV_per_atom": 66, "magnetic_order": "antiferromagnetic"}, "run_times": {"this_property": ["Our DFT code, r²SCAN+U single point with Bader charges (10 atoms, 320 k-points, spin-polarised): 48 s on 16 vCPUs (Intel Xeon)."]}}